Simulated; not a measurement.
{"formula": "SrTeSe2", "space_group": "Pm", "property": "Seebeck coefficient against doping and temperature", "of": {"carriers": "holes"}, "method": {"name": "Boltzmann equation at a constant relaxation time, on HSE06's bands with spin–orbit coupling, as our own script fitted them to its levels and r²SCAN's", "program": "The DFT code and BoltzTraP2 26.3.1", "known_error": "In our tests on 16 doped crystals with gaps under 1 eV in r²SCAN, it missed 66 measured coefficients by 20 μV/K in the median, and nine in ten by under 70."}, "notes": ["BoltzTraP2 interpolated the bands from 544 k-points that symmetry leaves distinct, and misses further points near the edges by about 1 meV.", "Each mass is that of one parabolic band with as many holes and the same conductivity or Seebeck coefficient. Those are of the holes alone, and count the undoped crystal's own among them.", "The values without an axis are for grains of all orientations side by side. In so low a symmetry the axes are the conductivity's principal ones, which are found anew at each doping and temperature.", "While one sign of carrier conducts, the coefficient depends on how the relaxation time changes with energy, and not on its length. The second set of values has scattering in proportion to the density of states, which in doped crystals missed measurements by more, nearly always falling short, and sometimes had the wrong sign.", "Doping only moves the Fermi level in the static crystal's bands, which is crude at 10²¹ per cm³. Phonon drag and polarons are left out, and whether the crystal can be so doped or so heated isn't calculated.", "The remaining notes are on the crystal's structure and ground state.", "Without spin–orbit coupling, a narrow gap in r²SCAN+rVV10 of a compound of Sb, Te, Hg or Tl can be too wide as well as too narrow.", "With spin–orbit coupling a gap in r²SCAN+rVV10 is usually too narrow, so it needn't be nearer the real one than the gap without."], "caution": "Some of these results are doubtful; see the notes after them.", "structure": {"cell": {"a": 4.434, "b": 7.746, "c": 7.077, "beta": 92.34}, "sites": [["Sr", "1a", 0, 0, 0], ["Sr", "1b", 0.0126, 0.5, 0.3013], ["Te", "1a", 0.2559, 0, 0.4734], ["Te", "1b", 0.3258, 0.5, 0.8731], ["Se", "2c", -0.0094, 0.25, 0.6492], ["Se", "2c", 0.5133, 0.2546, 0.1405]], "relaxed_in": "r²SCAN+rVV10", "starting_structure": "a calculated one from the Alexandria database"}, "values": {"net_doping_per_cm3": [1e+18, 1e+19, 1e+20, 1e+21], "seebeck_coefficient_microvolt_per_K": {"300 K": [428, 236, 97, 33], "600 K": [545, 351, 179, 69], "900 K": [329, 423, 242, 97]}, "seebeck_coefficient_with_scattering_by_density_of_states_microvolt_per_K": {"300 K": [367, 178, 31, -13], "600 K": [458, 263, 86, -17], "900 K": [33, 318, 141, 3]}, "seebeck_coefficient_by_axis_microvolt_per_K": {"best conducting": {"300 K": [430, 238, 100, 39], "600 K": [551, 357, 187, 80], "900 K": [312, 432, 252, 109]}, "second": {"300 K": [423, 232, 91, 24], "600 K": [533, 338, 164, 50], "900 K": [328, 404, 221, 76]}, "third": {"300 K": [439, 247, 109, 32], "600 K": [568, 373, 201, 69], "900 K": [406, 443, 259, 98]}}, "conductivity_over_relaxation_time_1e18_per_ohm_m_s": {"300 K": [0.057, 0.56, 4.8, 25], "600 K": [0.046, 0.46, 4.0, 22], "900 K": [0.049, 0.34, 3.1, 19]}, "conductivity_over_relaxation_time_by_axis_1e18_per_ohm_m_s": {"best conducting": {"300 K": [0.08, 0.79, 6.9, 40], "600 K": [0.066, 0.66, 5.9, 36], "900 K": [0.075, 0.51, 4.7, 32]}, "second": {"300 K": [0.075, 0.73, 6.0, 24], "600 K": [0.057, 0.56, 4.8, 21], "900 K": [0.055, 0.39, 3.4, 18]}, "third": {"300 K": [0.016, 0.16, 1.5, 11], "600 K": [0.015, 0.15, 1.4, 9.4], "900 K": [0.017, 0.12, 1.2, 7.9]}}, "undoped_seebeck_coefficient_microvolt_per_K": {"600 K": -256, "900 K": -224}, "undoped_seebeck_coefficient_with_scattering_by_density_of_states_microvolt_per_K": {"600 K": -516, "900 K": -362}, "undoped_seebeck_coefficient_by_axis_microvolt_per_K": {"best conducting": {"600 K": -297, "900 K": -255}, "second": {"600 K": -218, "900 K": -222}, "third": {"600 K": -201, "900 K": -67}}, "undoped_conductivity_over_relaxation_time_1e18_per_ohm_m_s": {"600 K": 0.0017, "900 K": 0.044}, "undoped_conductivity_over_relaxation_time_by_axis_1e18_per_ohm_m_s": {"best conducting": {"600 K": 0.0026, "900 K": 0.07}, "second": {"600 K": 0.002, "900 K": 0.048}, "third": {"600 K": 0.00056, "900 K": 0.013}}, "undoped_carriers_of_each_sign_per_cm3": {"600 K": 1.2e+16, "900 K": 3.9e+17}, "fermi_level_below_the_valence_band_top_eV": {"300 K": [-0.06, 0.0, 0.11, 0.31], "600 K": [-0.19, -0.07, 0.07, 0.28], "900 K": [-0.35, -0.18, 0.01, 0.25]}, "conductivity_mass_in_electron_masses": {"300 K": [0.49, 0.5, 0.58, 1.1], "600 K": [0.61, 0.62, 0.7, 1.3], "900 K": [0.83, 0.83, 0.91, 1.5]}, "seebeck_mass_in_electron_masses": {"300 K": [0.6, 0.61, 0.75, 1.1], "600 K": [0.75, 0.76, 0.86, 1.2], "900 K": [0.92, 0.93, 0.98, 1.2]}, "highest_power_factor_over_relaxation_time_1e10_W_per_m_K2_s": {"300 K": 5.1, "600 K": 14, "900 K": 22}, "doping_at_that_power_factor_per_cm3": {"300 K": 2e+20, "600 K": 3e+20, "900 K": 4e+20}, "seebeck_coefficient_at_that_power_factor_microvolt_per_K": {"300 K": 73, "600 K": 128, "900 K": 156}, "with_a_coefficient_of_at_least_100_microvolt_per_K": {"highest_power_factor_over_relaxation_time_1e10_W_per_m_K2_s": {"300 K": 4.5}, "doping_at_that_power_factor_per_cm3": {"300 K": 9e+19}, "seebeck_coefficient_at_that_power_factor_microvolt_per_K": {"300 K": 101}}, "gap_of_these_bands_eV": 0.78}, "ground_state": {"method": "r²SCAN+rVV10", "program": "dft", "energy_above_hull_meV_per_atom": 56, "magnetic_order": "none"}, "notes_on_the_results": {"notes": ["The bands are r²SCAN's, corrected by a fit to HSE06's own levels at 40 k-points. Near the edges the fit misses a point that is left out of it by about 5 meV, on average.", "The bands have a gap of 0.78 eV, against a gap of 0.49 eV in r²SCAN with spin–orbit coupling. HSE06 was made self-consistent on a thin k-mesh, which can widen a narrow gap by about 0.05 eV.", "Within 0.3 eV of their top, the valence bands have maxima at a point near k = (0.37, 0, −0.2) (2 valleys, in one spin–orbit branch) and at a point near k = (0.35, 0, −0.18) (2 valleys, in one spin–orbit branch, 0.14 eV lower). Here k is in the reciprocal axes of the conventional cell. Valleys with a barrier of under 15 meV between them count as one. Where the coupling parts the spins, a valley that is named for a point may lie beside it.", "The undoped crystal's own electrons and holes change the coefficient by 10 μV/K or more up to 10¹⁸ per cm³ at 900 K, and the second set's often at heavier doping and lower temperature too. Those values hang on the gap, and on giving electrons and holes the same relaxation time.", "The undoped values hang on the gap, and the coefficient above all on the assumption that electrons and holes have the same relaxation time. At 600 K they hold only for a perfect crystal, since a real one's defects can outnumber so few carriers. At 300 K the gap is too wide for the sums to give them.", "The highest power factor is sought among the dopings of 10¹⁷ to 10²¹ per cm³ that give the coefficient the carriers' own sign, and leave the Fermi level within 0.5 eV of the gap. At 300 K its coefficient is under 100 μV/K in size, so the carriers' own conduction of heat would leave a poor thermoelectric."]}, "run_times": {"this_property": ["r²SCAN single point, 2 runs (8 atoms): 14 s (45 k-points) and 21 s (168 k-points) on 4 vCPUs (AMD EPYC).", "r²SCAN single point with band energies (8 atoms, 90 k-points, bands at 176 k-points): 17 s on 16 vCPUs (AMD EPYC).", "r²SCAN single point with band energies, 2 runs (8 atoms, 90 k-points): 19 s (bands at 20 k-points) and 25 s (bands at 30 k-points) on 4 vCPUs (AMD EPYC).", "r²SCAN+SOC single point with band energies, 9 runs (8 atoms, 84 k-points): from 16 s (bands at 13 k-points) to 58 s (bands at 117 k-points) on 16 vCPUs (AMD EPYC), summing to 5.2 min.", "Gaussian-process model of a hybrid's correction to the bands, 3 runs: 2 to 3 s each on 4 vCPUs (AMD EPYC), summing to 7 s.", "HSE06+SOC single point with band energies, 2 runs (8 atoms, 16 k-points, light settings): 1.9 min (bands at 13 k-points) and 3.1 min (bands at 18 k-points) on 16 vCPUs.", "BoltzTraP2, band interpolation and Boltzmann transport (8 atoms, 10 bands, 544 irreducible k-points): 29 s on 4 vCPUs (AMD EPYC).", "BoltzTraP2, band interpolation and search for valleys (8 atoms, 10 bands, 544 irreducible k-points): 22 s on 4 vCPUs (AMD EPYC).", "Together these used 3.0 vCPU-hours."]}}